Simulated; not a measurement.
{"title": "On HfF₄(100), one Hf atom takes 1 dmae in exchange for the surface's halide", "sort": "ligand exchange", "process": "A model of a step in thermal atomic layer etching. Materials and reagents are varied systematically, so this pair needn't be a known or workable etch.", "surface": "HfF₄(100). The reacting atom is one of the top Hf atoms, chosen for its low coordination. It starts with 6 F as neighbours, of which 1 F is terminal.", "notation": "Each energy is that of its equation's right side less the left, so it's negative where energy is released. What isn't in square brackets is a gas. dmae is 2-dimethylaminoethoxide.", "series": [{"series": "On fluorides and fluorinated surfaces, a metal atom takes 1 dmae in exchange for the surface's halide", "what_changes": "the surface", "here": "HfF₄(100)"}, {"series": "On HfF₄(100), one Hf atom takes 1 of an anionic ligand in exchange for the surface's halide", "what_changes": "the ligand", "here": "dmae"}, {"series": "On HfF₄(100), one Hf atom takes one dmae after another", "what_changes": "their number", "here": 1}], "method": {"slab": "The slab was cut from the crystal, at r²SCAN+rVV10's lattice, as a stoichiometric and nonpolar one whose ending the learned potential PET-MAD chose. Both its sides were relaxed in r²SCAN+rVV10 before its lowest atoms were held. For this record DFT relaxed all but the 54 held atoms of the slab's 160 (Hf₃₂F₁₂₈), in a periodic cell of 12.51 by 12.51 Å at 104° (1.52 nm²) that is 32.5 Å high.", "dft": "Plane-wave PAW DFT in our DFT code, with a cutoff of 570 eV (around which the plane waves fade out), the Γ point alone, Gaussian smearing of 0.02 eV and a dipole correction. Each gas is one molecule in a box, at the same cutoff. Structures were converged on r²SCAN+rVV10's own forces, to 0.03 eV/Å unless a doubt says otherwise, by our optimiser, in which a learned potential only chooses the next point. Each energy is then a single point with a search for lower electronic states, magnetic ones included. The values in HSE06-D3(BJ), rev-vdW-DF2, RPBE and ωB97M-V are such single points on r²SCAN+rVV10's structures, and not those methods' own minima or saddles. RPBE has no dispersion term, so can put a state that dispersion binds, as it does a large adsorbed molecule, far too high.", "search": "Each changed surface was searched with the potential PET-MAD-S 1.6, learned from r²SCAN without spin, with D3(BJ) added, in 144 to 480 relaxations from random starts, short hot dynamics, ligands placed anew and hops of anions. Only forms in which every ligand is whole and bonded to the reacting atom, and no other metal atom has moved by over 1.6 Å, were counted. Those counts include a deeper search, from new starts and with more moves of anions, for the surface without its Hf atom and 4 F. The vacancy was also searched without the limit on moves, which gained 0.1 eV at most. Molecules' shapes and spins were searched with the learned potential OrbMol-v2. DFT relaxed the lowest one or few of each, and its own lowest is given. A lower form may exist.", "crystal": "The bulk crystal is HfF₄ in the space group C2/c, relaxed in r²SCAN+rVV10, with a 3×3×4 mesh of k-points."}, "known_errors": ["This sort missed our check against the temperatures at which chlorosilanes and TiCl₄ begin to etch fluoride powders, which tests only an order. Over 17 cases, the energy of an atom's whole removal from one flat face in r²SCAN+rVV10 put 28 of 38 like pairs (74%) in the measured order, where the mark was 75% and chance gives 50%. Those cases rest on seven slabs, and no other ligand or sort of surface was tested.", "A search with twice the effort and another seed led DFT to a form of one of the changed surfaces over 0.1 eV lower in 11 of 46 repeated cases (by up to 1.33 eV). Those repeats were made without any deeper search. On halides, slabs with 1.5 to 2.1 times the atoms changed 12 cases' energies by 0.076 eV on average (2.1% of their mean size), and by at most 0.22. VASP, on the same structures and where it found the same total moments, changed 26 cases' energies by 0.035 eV on average (1.3% of their mean size), and by at most 0.18. A finer k-mesh changed 24 cases' energies by 0.007 eV on average (0.2% of their mean size), and by at most 0.08.", "With two or more ligands on the atom, one search alone can miss a far lower form. ", "Molecules and crystals passed our check of the changes between like cases, against measured or tabulated enthalpies, which include the vibrations that these energies lack. r²SCAN+rVV10's mean errors, with their shares of the enthalpies' mean size, were 0.17 eV (5%) for 19 sublimations of halides, 0.10 eV (9%) for 13 gaseous dimers and adducts, 0.31 eV (33%) for 9 gas reactions that each exchange two to four F for Cl (half of it from InF₃ alone) and 0.33 eV (35%) for 4 reactions that form gaseous acetylacetonates. In the first two groups its values mostly lie above the enthalpies. On r²SCAN+rVV10's structures the four shares were 4, 8, 50 and 52% in HSE06-D3(BJ); 11, 10, 39 and 46% in rev-vdW-DF2; 43, 42, 41 and 53% in RPBE; 4, 5, 35 and 24% in ωB97M-V.", "Energies are electronic ones, extrapolated to no smearing, with no zero-point, thermal or entropy terms and no spin–orbit coupling. They hold for this slab and coverage, and the slab's size wasn't varied for this case.", "These are differences between minima. No barrier was calculated, nor any decomposition of the ligands, and each gas is the one written molecule, though some would condense or form larger ones."], "values": [{"quantity": "energy to take up the last ligand from its acid", "definition": "[the starting surface] + Hdmae → [the surface with 1 dmae on its Hf atom and 1 F fewer] + HF", "eV": {"r²SCAN+rVV10": -1.2, "HSE06-D3(BJ)": -1.14, "rev-vdW-DF2": -1.01, "RPBE": 0.01, "ωB97M-V": -1.28}, "agreement": "The 4 methods with dispersion agree on the sign, and span 0.27 eV, or 22% of r²SCAN+rVV10's value."}, {"quantity": "energy for the atom to leave with its ligands", "definition": "[the surface with 1 dmae on its Hf atom and 1 F fewer] → [the surface without its Hf atom and 4 F] + HfF₃(dmae)", "eV": {"r²SCAN+rVV10": 4.49, "HSE06-D3(BJ)": 4.07, "rev-vdW-DF2": 3.45, "RPBE": 0.94, "ωB97M-V": 4.58}, "agreement": "The 4 methods with dispersion agree on the sign, and span 1.13 eV, or 25% of r²SCAN+rVV10's value. RPBE, without dispersion, has the same sign as r²SCAN+rVV10."}, {"quantity": "energy for the atom to leave as its plain halide", "definition": "[the starting surface] → [the surface without its Hf atom and 4 F] + HfF₄", "eV": {"r²SCAN+rVV10": 3.65, "HSE06-D3(BJ)": 3.23, "rev-vdW-DF2": 2.69, "RPBE": 0.81, "ωB97M-V": 3.69}, "agreement": "The 4 methods with dispersion agree on the sign, and span 1.00 eV, or 27% of r²SCAN+rVV10's value. RPBE, without dispersion, has the same sign as r²SCAN+rVV10."}, {"quantity": "energy of the whole removal from this site", "definition": "[the starting surface] + Hdmae → [the surface without its Hf atom and 4 F] + HfF₃(dmae) + HF", "eV": {"r²SCAN+rVV10": 3.29, "HSE06-D3(BJ)": 2.93, "rev-vdW-DF2": 2.44, "RPBE": 0.94, "ωB97M-V": 3.3}, "agreement": "The 4 methods with dispersion agree on the sign, and span 0.86 eV, or 26% of r²SCAN+rVV10's value. RPBE, without dispersion, has the same sign as r²SCAN+rVV10."}, {"quantity": "energy of the whole removal from the bulk crystal", "definition": "[one Hf atom's share of the bulk crystal] + Hdmae → HfF₃(dmae) + HF", "eV": {"r²SCAN+rVV10": 2.37, "HSE06-D3(BJ)": 2.09, "rev-vdW-DF2": 1.73, "RPBE": 0.62, "ωB97M-V": 2.39}, "agreement": "The 4 methods with dispersion agree on the sign, and span 0.66 eV, or 28% of r²SCAN+rVV10's value. RPBE, without dispersion, has the same sign as r²SCAN+rVV10."}], "states": {"about": "All of these are r²SCAN+rVV10's, unless a key names another method. An atom's number is its place in the cell, and a bonded neighbour is any atom within about 1.3 times the sum of the covalent radii. A slab's gap and edges are those of the whole thin slab at its k-points, surface states and underside included, so they aren't the material's own. Where a molecule has no bound empty level, its LUMO is a state of its box. The dipole is the whole cell's, and is positive where its positive end is on top. Numbers differ from state to state. Positions are those of the reacting atom, its ligands and their bonded neighbours, or of the atoms around a vacancy, with the vacuum along +z.", "each": [{"state": "the starting surface", "formula": "Hf₃₂F₁₂₈", "bonded_neighbours_Å": {"Hf30": "F148 1.87, F128 2.01, F134 2.02, F117 2.02, F139 2.04, F109 2.11"}, "bonds_that_tie_it_to_the_surface_Å": {"Hf30": [2.01, 2.02, 2.02, 2.04, 2.11]}, "bader_charges_e": {"Hf30": 2.91}, "gap_eV": {"r²SCAN+rVV10": 6.05, "HSE06-D3(BJ)": 7.61}, "band_edges_from_the_vacuum_eV": {"r²SCAN+rVV10": {"highest_filled": -10.83, "lowest_empty": -4.78}, "HSE06-D3(BJ)": {"highest_filled": -11.99, "lowest_empty": -4.38}}, "dipole_e_Å": 0.0, "positions_Å": "Hf30 4.20 6.51 17.83; F109 5.38 6.00 16.17; F117 4.10 4.52 18.15; F128 5.95 7.34 18.35; F134 3.69 8.34 17.14; F139 2.76 6.08 16.46; F148 3.32 6.80 19.46"}, {"state": "the surface with 1 dmae on its Hf atom and 1 F fewer", "formula": "Hf₃₂C₄H₁₀NOF₁₂₇", "other_starts_relaxed_by_dft_lie_higher_by_eV": [0.15, 0.16, 0.27], "bonded_neighbours_Å": {"Hf30": "O160 1.92, F133 2.06, F147 2.06, F127 2.08, F138 2.09, F109 2.20, N163 2.34"}, "bonds_that_tie_it_to_the_surface_Å": {"Hf30": [2.06, 2.06, 2.08, 2.09, 2.2]}, "ligands'_bonds_to_metal_atoms_Å": ["dmae: O160–Hf30 1.92, N163–Hf30 2.34"], "rise_from_its_starting_place_Å": 0.07, "bader_charges_e": {"Hf30": 2.82, "O160": -1.17, "N163": -1.1, "sum over the ligands": -0.42}, "gap_eV": {"r²SCAN+rVV10": 3.97, "HSE06-D3(BJ)": 5.19}, "band_edges_from_the_vacuum_eV": {"r²SCAN+rVV10": {"highest_filled": -7.45, "lowest_empty": -3.48}, "HSE06-D3(BJ)": {"highest_filled": -8.25, "lowest_empty": -3.06}}, "dipole_e_Å": 1.09, "positions_Å": "Hf30 4.11 6.54 17.90; F109 5.46 5.93 16.28; F127 5.91 7.53 18.22; F133 3.75 8.37 17.02; F138 2.89 6.06 16.27; F147 4.02 4.49 18.07; O160 2.45 6.83 18.83; C161 2.14 6.55 20.18; C162 3.29 5.72 20.74; N163 4.56 6.26 20.19; C164 4.83 7.59 20.78; C165 5.68 5.34 20.50; H166 2.01 7.49 20.71; H167 1.21 5.99 20.24; H168 3.32 5.73 21.83; H169 3.20 4.68 20.41; H170 4.13 8.33 20.39; H171 5.84 7.90 20.55; H172 4.71 7.53 21.87; H173 6.60 5.74 20.07; H174 5.48 4.35 20.10; H175 5.82 5.27 21.58"}, {"state": "Hdmae", "formula": "C₄H₁₁NO", "bonded_neighbours_Å": {"H1": "O2 0.97"}, "bader_charges_e": {"H1": 0.57, "O2": -1.14, "N5": -1.05}}, {"state": "HF", "formula": "HF", "bonded_neighbours_Å": {"H1": "F2 0.92"}, "bader_charges_e": {"H1": 0.72, "F2": -0.72}}, {"state": "the surface without its Hf atom and 4 F", "formula": "Hf₃₁F₁₂₄", "other_starts_relaxed_by_dft_lie_higher_by_eV": [0.05, 0.13, 0.31], "bonded_neighbours_Å": {"F136": "Hf30 1.91", "F115": "Hf24 1.88", "Hf21": "F126 1.88, F138 1.89, F108 2.01, F109 2.11, F125 2.13, F112 2.14", "Hf24": "F115 1.88, F140 1.89, F141 2.03, F116 2.07, F121 2.11, F130 2.13", "Hf29": "F143 1.86, F129 2.03, F123 2.05, F128 2.06, F127 2.06, F137 2.08", "Hf22": "F52 2.02, F50 2.03, F112 2.04, F53 2.04, F45 2.08, F118 2.08, F111 2.09", "F126": "Hf21 1.88", "Hf25": "F139 1.88, F131 1.91, F122 2.13, F141 2.14, F117 2.15, F114 2.16, F108 2.20"}, "gap_eV": {"r²SCAN+rVV10": 5.8, "HSE06-D3(BJ)": 7.39}, "dipole_e_Å": -0.1, "positions_Å": "Hf21 -1.84 -3.47 17.81; Hf22 -2.16 -6.42 15.01; Hf24 2.93 2.53 17.92; Hf25 -0.41 0.39 17.89; Hf29 2.57 10.26 16.90; F115 2.97 4.06 19.01; F126 -1.27 -4.56 19.22; F136 2.88 6.15 16.21"}, {"state": "HfF₃(dmae)", "formula": "HfC₄H₁₀NOF₃", "bonded_neighbours_Å": {"Hf1": "F4 1.91, F3 1.91, F2 1.92, O5 1.95, N8 2.45"}, "bader_charges_e": {"Hf1": 2.73, "F2": -0.73, "F3": -0.72, "F4": -0.72, "O5": -1.21, "N8": -1.09}, "homo_lumo_gap_eV": {"r²SCAN+rVV10": 6.61, "HSE06-D3(BJ)": 7.2}, "positions_Å": "Hf1 10.16 7.50 7.36; F2 10.52 9.14 6.43; F3 8.88 6.36 6.51; F4 11.81 6.56 7.12; O5 10.08 7.49 9.31; C6 9.00 7.87 10.12; C7 7.77 8.04 9.25; N8 8.14 8.75 8.01; C9 8.49 10.15 8.29; C10 7.05 8.70 7.03; H11 8.81 7.11 10.89; H12 9.25 8.81 10.65; H13 7.40 7.05 8.95; H14 6.96 8.56 9.77; H15 9.35 10.20 8.95; H16 8.75 10.65 7.36; H17 7.64 10.67 8.76; H18 6.80 7.66 6.82; H19 6.16 9.23 7.40; H20 7.38 9.17 6.10"}, {"state": "HfF₄", "formula": "HfF₄", "bonded_neighbours_Å": {"Hf1": "F5 1.89, F2 1.89, F4 1.89, F3 1.89"}, "bader_charges_e": {"Hf1": 2.78, "F5": -0.69}}]}, "run_times": ["r²SCAN+rVV10 relaxation in our DFT code, with the learned potential PET-MAD choosing the steps, 13 runs (155 to 175 atoms): 59 to 569 s each on 16 vCPUs (AMD EPYC, Intel Xeon).", "r²SCAN+rVV10 single point in our DFT code, with a search for lower electronic states, 13 runs (155 to 175 atoms): 144 to 438 s each on 16 vCPUs (AMD EPYC, AMD EPYC 9755, Intel Xeon, Intel Xeon 6975P-C).", "search for low forms with the learned potential PET-MAD and D3(BJ), 3 runs (155 to 175 atoms): 2,435 to 5,680 s each on 16 vCPUs (AMD EPYC, Intel Xeon).", "search for low forms with the learned potential PET-MAD and D3(BJ), 3 runs (155 to 160 atoms): 2,916 to 3,122 s each on 32 vCPUs (AMD EPYC).", "rev-vdW-DF2 single point in our DFT code, with a search for lower electronic states, 4 runs (155 to 175 atoms): 68 to 251 s each on 16 vCPUs (AMD EPYC, Intel Xeon).", "RPBE single point in our DFT code, with a search for lower electronic states, 4 runs (155 to 175 atoms): 55 to 84 s each on 16 vCPUs (AMD EPYC).", "HSE06-D3(BJ) single point in our DFT code, with a search for lower electronic states, 2 runs (155 to 160 atoms): 26 to 29 s each on one H200.", "ωB97M-V single point in our DFT code, with a search for lower electronic states, 2 runs (155 to 160 atoms): 72 to 75 s each on one H200.", "HSE06-D3(BJ) single point in our DFT code, with a search for lower electronic states, 2 runs (155 to 175 atoms): 26 to 30 s each on one H100.", "ωB97M-V single point in our DFT code, with a search for lower electronic states, 2 runs (155 to 175 atoms): 77 to 86 s each on one H100.", "search for a molecule's low forms with the learned potential OrbMol-v2, 4 runs (2 to 20 atoms): 16 to 43 s each on 8 vCPUs (AMD EPYC, Intel Xeon).", "r²SCAN+rVV10 relaxation of a molecule in our DFT code, with the learned potential OrbMol-v2 choosing the steps, 4 runs (2 to 20 atoms): 12 to 62 s each on 16 vCPUs (AMD EPYC, Intel Xeon).", "r²SCAN+rVV10 single point of a molecule in our DFT code, with a search for lower electronic states, 3 runs (2 to 17 atoms): 32 to 57 s each on 8 vCPUs (AMD EPYC).", "rev-vdW-DF2 single point of a molecule in our DFT code, with a search for lower electronic states, 3 runs (2 to 17 atoms): 18 to 31 s each on 8 vCPUs (AMD EPYC).", "RPBE single point of a molecule in our DFT code, with a search for lower electronic states, 3 runs (2 to 17 atoms): 9 to 18 s each on 8 vCPUs (AMD EPYC).", "HSE06-D3(BJ) single point of a molecule in our DFT code, with a search for lower electronic states, 2 runs (5 to 17 atoms): 11 to 17 s each on one H200.", "ωB97M-V single point of a molecule in our DFT code, with a search for lower electronic states (17 atoms): 19 s on one H200.", "HSE06-D3(BJ) single point of a molecule in our DFT code, with a search for lower electronic states (2 atoms): 19 s on 8 vCPUs (AMD EPYC).", "ωB97M-V single point of a molecule in our DFT code, with a search for lower electronic states (2 atoms): 66 s on 8 vCPUs (AMD EPYC).", "r²SCAN+rVV10 single point of a molecule in our DFT code, with a search for lower electronic states (20 atoms): 73 s on 16 vCPUs (Intel Xeon).", "rev-vdW-DF2 single point of a molecule in our DFT code, with a search for lower electronic states (20 atoms): 59 s on 16 vCPUs (Intel Xeon Platinum 8488C).", "RPBE single point of a molecule in our DFT code, with a search for lower electronic states (20 atoms): 26 s on 16 vCPUs (Intel Xeon 6975P-C).", "HSE06-D3(BJ) single point of a molecule in our DFT code, with a search for lower electronic states (20 atoms): 93 s on 16 vCPUs (AMD EPYC).", "ωB97M-V single point of a molecule in our DFT code, with a search for lower electronic states (20 atoms): 250 s on 16 vCPUs (Intel Xeon 6975P-C).", "ωB97M-V single point of a molecule in our DFT code, with a search for lower electronic states (5 atoms): 17 s on one H100.", "r²SCAN+rVV10 single point of the bulk crystal in our DFT code, with a search for lower electronic states (30 atoms): 32 s on 16 vCPUs (AMD EPYC).", "rev-vdW-DF2 single point of the bulk crystal in our DFT code, with a search for lower electronic states (30 atoms): 13 s on 16 vCPUs (AMD EPYC).", "RPBE single point of the bulk crystal in our DFT code, with a search for lower electronic states (30 atoms): 12 s on 16 vCPUs (AMD EPYC).", "HSE06-D3(BJ) single point of the bulk crystal in our DFT code, with a search for lower electronic states (30 atoms): 26 s on one H200.", "ωB97M-V single point of the bulk crystal in our DFT code, with a search for lower electronic states (30 atoms): 43 s on one H200."]}